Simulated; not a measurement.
{"formula": "Ni2AuSi4", "space_group": "R-3m", "property": "Mössbauer parameters", "of": {"nucleus": "197Au"}, "method": {"name": "r²SCAN", "program": "dft", "known_error": "Those of linear gold(I) were 11 to 38% too small, and those of square-planar gold(III) up to 1.9 mm/s off, most of all where the measured one is near zero."}, "notes": ["Spin–orbit coupling is left out, which can move the gradients at and beside Au. In our tests it moved some heavy elements' by next to nothing, and Bi's in Bi₂Se₃ by over half.", "The line was fitted to shifts from −1.47 to +2.45 mm/s, so one outside that range may be further off."], "structure": {"cell": {"a": 3.737, "c": 24.297}, "sites": [["Ni", "6c", 0, 0, 0.1043], ["Au", "3a", 0, 0, 0], ["Si", "6c", 0, 0, 0.1983], ["Si", "6c", 0, 0, 0.4004]], "relaxed_in": "r²SCAN", "starting_structure": "a calculated one from the Alexandria database"}, "values": {"sites": {"Au": {"isomer_shift_mm_per_s": null, "quadrupole_splitting_mm_per_s": -3.08, "Vzz_1e21_V_per_m2": -29.0, "asymmetry": 0, "Vzz_axis": "along c (towards a neighbouring Ni)"}}}, "ground_state": {"method": "r²SCAN", "program": "dft", "energy_above_hull_meV_per_atom": 2, "magnetic_order": "none"}, "notes_on_the_results": {"notes": ["The parameters are for atoms at rest. Velocities are for the γ ray of 77.3 keV. The splitting has the sign of eQVzz, for the ground level's tabulated quadrupole moment Q of +547 mb (Stone, IAEA, INDC(NDS)-0833, 2021).", "At Au the isomer shift comes out as +2.62 mm/s.", "By Löwdin's projections in the DFT code, Au's d orbitals hold 9.55 electrons, and dxy + dx²−y² − (dxz + dyz)/2 − dz² is +0.05, with z along the axis of Vzz. These counts move charge from anions to cations, so they compare only between sites with like neighbours, and to about 0.03 electron. A positive imbalance makes Vzz more positive, but uneven p orbitals, which aren't counted, often outweigh it.", "The isomer shift is against a source in Pt, from the density at the nucleus by a straight line that is fitted to the measured shifts of 12 sites. It misses those by nearly a fifth of their range, so the shift isn't given as a value."]}, "run_times": {"this_property": ["r²SCAN single point with electric field gradients (7 atoms, 4,624 k-points): 2.1 min on 4 vCPUs (Intel Xeon).", "r²SCAN single point with electric field gradients on a coarser k-mesh as a check (7 atoms, 2,646 k-points): 59 s on 4 vCPUs (Intel Xeon).", "r²SCAN single point (7 atoms, 968 k-points): 19 s on 4 vCPUs (AMD EPYC).", "Together these used 13 vCPU-minutes."]}}